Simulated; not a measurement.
{"formula": "Ca2Pd3PtAl4", "space_group": "P-4m2", "property": "optical response and colour of a metal", "method": {"name": "r²SCAN", "program": "dft", "known_error": "In our tests on 21 metals, its reflectance near 633 nm missed the measured one by 4 percentage points in the median, but by 19 to 28 in copper, TiN and AuAl₂, and in an earlier test by 38 in VN."}, "notes": ["The spectrum is that of independent particles, without local fields or spin–orbit coupling. The free electrons' damping isn't calculated, but taken as 0.1 eV. The transitions between bands are smeared by 0.1 eV, and their lifetimes, which would smooth peaks and dips, are left out.", "A reflectance is a flat surface's at normal incidence, and the colour is that of its mirror reflection in daylight. They and ε are means over polarisations. The film is free-standing and has that mean ε, and the sunlight is AM1.5G. The sphere is far smaller than the wavelength, and a value for a range is a mean over photon energy.", "The lowest plasmon is taken as the first energy at which ε₁ rises through zero with an ε₂ under 2, or under 5 if that zero is sharp. The strongest peak of energy loss can lie far higher. Over 8 eV ε₁ often grazes zero, so the plasmon can be many eV wide, and another zero could have counted. Its energy hasn't been tested against measurement."], "values": {"unscreened_plasma_energy_of_free_electrons_eV": 4.98, "least_unscreened_plasma_energy_over_polarisations_eV": 4.06, "polarisation_of_plasmon_and_onset": "across c", "lowest_plasmon_eV": 11.45, "interband_onset_eV": null, "reflectance_percent": {"450 nm": 60, "550 nm": 69, "633 nm": 75, "650 nm": 77}, "permittivity_at_633_nm": {"ε1": -13, "ε2": 9.1}, "interband_ε2": {"0.5 eV": 124, "0.75 eV": 62, "1 eV": 42, "1.25 eV": 23, "1.5 eV": 17, "2 eV": 8.5, "3 eV": 4.7, "5 eV": 5.4}, "plasmonic_quality_−ε1/ε2_at_633_nm": 1.5, "colour_CIELAB": {"L*": 87, "a*": -2, "b*": 8, "C*": 9}, "sunlight_absorbed_by_an_opaque_piece_percent": 25, "daylight_through_a_10_nm_film_percent": 40, "width_of_hyperbolic_range_eV": 0.0, "absorption_of_a_small_sphere_in_water_um2_per_um3": {"400 to 700 nm": 34, "700 to 1350 nm": 3.1}, "mean_interband_ε2_from_800_to_2500_nm": 47}, "structure": {"cell": {"a": 4.334, "c": 10.031}, "sites": [["Ca", "2g", 0, 0.5, 0.2438], ["Pd", "1a", 0, 0, 0], ["Pd", "2g", 0, 0.5, 0.6311], ["Pt", "1b", 0.5, 0.5, 0], ["Al", "1c", 0.5, 0.5, 0.5], ["Al", "1d", 0, 0, 0.5], ["Al", "2g", 0, 0.5, 0.8778]], "relaxed_in": "r²SCAN", "starting_structure": "a calculated one from the Alexandria database"}, "ground_state": {"method": "r²SCAN", "program": "dft", "energy_above_hull_meV_per_atom": 44, "magnetic_order": "none"}, "notes_on_the_results": {"notes": ["The free electrons' plasma energy is 4.98 eV (5.4 across c and 4.1 along c). The plasmon is given for light polarised across c, where the crystal conducts best. That polarisation's ε₁ first rises through zero at 4.54 eV, but with an ε₂ of 4.5 that is too damped to count as a plasmon. With such a loss a zero counts only if its width is under a fifth of its energy, and this one's width is 4.29 eV. The lowest zero that is sharp, or has little loss, is the plasmon at 11.45 eV.", "Up to 8 eV, the mean ε₂ of the transitions between bands has a local peak of 5.5 at 4.9 eV. For light polarised across c, the ε₂ of the transitions between bands is already over 1 at 0.3 eV, the lowest energy that is looked at, so no onset is given. A clear window, in which it stays under 1 just above the plasmon, is looked for only where the plasmon lies under 5 eV.", "At 633 nm, depending on the polarisation, it reflects 73% across c and 80% along c, a contrast of 6 points by the unrounded values.", "Between 0.5 and 5 eV, a small sphere of it in water absorbs with its most prominent peak at 3.00 eV, where its cross-section for each volume is 75 μm² per μm³ and ε is −3.4 + 2.8i for the polarisation that absorbs most. The sphere's plasmon needs ε₁ near −3.5 and a small ε₂.", "From 3.83 eV to 4.54 eV, ε₁ is negative for one polarisation and positive for another, and that is the widest of several such stretches. But to count as hyperbolic it has to be larger in size than ε₂ in both, and no such range is 0.05 eV wide. Within that stretch it comes nearest at 4.11 eV, where ε is −1.0 + 4.4i across c and 1.0 + 4.6i along c."]}, "run_times": {"this_property": ["r²SCAN single point with independent-particle optics (10 atoms, 294 k-points, 147-point k-mesh for the optics, 141 bands, k·p interpolation between the k-points): 2.5 min on 4 vCPUs (Intel Xeon)."]}}